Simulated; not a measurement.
{"formula": "LaNi4B", "space_group": "P6/mmm", "property": "electric field gradients and quadrupole couplings", "method": {"name": "r²SCAN", "program": "our DFT code", "known_error": "In our tests on 74 crystals, 83 quadrupole couplings of various elements lay typically 10% from the measured ones, and within 25% four times in five, though small ones can be far off."}, "notes": ["The gradients are for atoms at rest. Vzz is the tensor's principal value of largest size. A coupling is the size of eQVzz/h, for the isotope's tabulated quadrupole moment Q (Stone, IAEA, INDC(NDS)-0833, 2021). A site's number counts its element's sites in the structure's order."], "caution": "Some of these results are doubtful; see the notes after them.", "values": {"sites": {"La1": {"Vzz_1e21_V_per_m2": 13.9, "asymmetry": 0.0, "isotope": "139La", "quadrupole_coupling_size_MHz": 69.3, "highest_NQR_line_MHz": 14.9}, "La2": {"Vzz_1e21_V_per_m2": 31.2, "asymmetry": 0.0, "isotope": "139La", "quadrupole_coupling_size_MHz": 155, "highest_NQR_line_MHz": 33.3}, "Ni1": {"Vzz_1e21_V_per_m2": -2.08, "asymmetry": 0.0, "isotope": "61Ni", "quadrupole_coupling_size_MHz": 8.16, "highest_NQR_line_MHz": 4.08}, "Ni2": {"Vzz_1e21_V_per_m2": 3.25, "asymmetry": 0.9, "isotope": "61Ni", "quadrupole_coupling_size_MHz": 12.7, "highest_NQR_line_MHz": 7.17}, "B": {"Vzz_1e21_V_per_m2": -0.39, "asymmetry": 0.0, "Vzz_axis": "along c", "isotope": "11B", "quadrupole_coupling_size_MHz": 0.385, "highest_NQR_line_MHz": 0.192}}}, "structure": {"cell": {"a": 5.074, "c": 6.931}, "sites": [["La", "1a", 0, 0, 0], ["La", "1b", 0, 0, 0.5], ["Ni", "2c", "1/3", "2/3", 0], ["Ni", "6i", 0.5, 0, 0.2946], ["B", "2d", "1/3", "2/3", 0.5]], "relaxed_in": "r²SCAN", "starting_structure": "a calculated one from the Materials Project"}, "ground_state": {"method": "r²SCAN", "program": "our DFT code", "energy_above_hull_meV_per_atom": 0, "magnetic_order": "none"}, "notes_on_the_results": {"notes": ["By Löwdin's projections, B's p orbital along the axis of Vzz holds 1.01 electrons, and the two across it 0.89 each on average. These counts move charge from anions to cations, so they compare only between sites with like neighbours, and to about 0.03 electron. In our tests an imbalance of under 0.2 electron followed the gradient poorly.", "The gradient at Ni1 and Ni2 is less sure than the known error says. In our repeats of gradients over 0.3 × 10²¹ V/m² that passed our other checks, our DFT code's and VASP's sizes differed by over a quarter at 17 of 48 sites of Ni and 12 of 44 of Ir, against 4% of all others.", "At La1, La2, Ni1 and Ni2, a coarser mesh of k-points may change the gradient by up to a quarter, or by 0.04 × 10²¹ V/m² where it is small.", "Where the asymmetry is near 1, Vzz's sign and axis say little."]}, "run_times": {"this_property": ["Our DFT code, r²SCAN single point with electric field gradients (12 atoms, 1,521 k-points): 12 s on 16 vCPUs (AMD EPYC).", "Our DFT code, r²SCAN single point with electric field gradients (12 atoms, 700 k-points): 21 s on 4 vCPUs (AMD EPYC).", "Our DFT code, r²SCAN single point (12 atoms, 700 k-points): 31 s on 4 vCPUs (AMD EPYC).", "Together these used 6.7 vCPU-minutes."]}}